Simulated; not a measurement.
{"formula": "TiO2", "space_group": "P4_2/mnm", "property": "the bulk modulus, at the volume where the RPA's energy is least", "method": {"name": "the RPA on the bulk modulus, starting from the crystal as relaxed in r²SCAN", "program": "VASP 6.6.1; our DFT code", "by_quantity": ["bulk modulus: RPA"], "in_general": "Exact exchange plus correlation in the random-phase approximation (RPA), on r²SCAN's orbitals, at five volumes, without vibrations. The ground state's own method gives the curve's shape. Against measurements listed by Goldzak et al. (2022) and Levämäki et al. (2014), it missed on average by 2% for seven simple insulators, 4% for ten nonmagnetic transition metals and 7% for five soft metals. r²SCAN missed by 3, 8 and 6%. VASP gives the exchange and correlation energies, or our DFT code for a soft metal, and in a check the other repeats them. Our own scripts choose the cells, combine and extrapolate the runs, and fit the curve.", "caveats": ["The error is judged from the energies' scatter and their changes with the settings, and from the error of the volume, on which a modulus depends steeply. It leaves out the RPA's own error."]}, "notes": ["VASP calculated the energy by the RPA, with exact exchange, on r²SCAN's orbitals, at 8.52, 9.41, 10.40, 11.50 and 12.71 Å³ per atom. The cell's shape changes as it does under a slight pressure in r²SCAN. At each volume, r²SCAN relaxed the atoms.", "The error is judged from the energies' scatter and their changes with the settings, and from the error of the volume, on which a modulus depends steeply. It leaves out the RPA's own error. The calculations went as far as 63 k-points."], "structure": {"cell": {"a": 4.597, "c": 2.953}, "sites": [["Ti", "2a", 0, 0, 0], ["O", "4f", 0.3046, 0.3046, 0]], "relaxed_in": "r²SCAN", "starting_structure": "a measured one from the Crystallography Open Database"}, "values": {"bulk_modulus_by_the_RPA_in_GPa": 227}, "notes_on_the_results": {"notes": ["Bulk modulus by the RPA: 227 ± 13 GPa, at zero pressure and without vibrations. That is at 10.43 Å³ per atom, where its energy is least.", "From the same cells r²SCAN gives 229 GPa, at its own 10.40 Å³ per atom. The two methods' own moduli differ by no more than the error, so this doesn't settle which is the larger.", "At those volumes the RPA's energy lies 369, 85, 0, 65 and 224 meV per atom above the lowest of them, and r²SCAN's figures are 360, 82, 0, 66 and 232.", "r²SCAN's curve is scaled and tilted to fit the RPA's energies, which scatter about it by 2.0 meV per atom. The symmetry is kept, so nothing here tests whether the crystal is stable."], "on_the_method": {"uncertainty_of_the_calculation": {"bulk modulus": "12 GPa"}}}, "run_times": {"this_calculation": ["Our DFT code, r²SCAN relaxation in a fixed cell, 7 runs (6 atoms, 576 k-points): from 7 s (2 steps) to 29 s (4 steps) on 4 vCPUs, summing to 92 s."]}}